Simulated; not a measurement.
{"title": "the first reaction of H• near the Ge–Ge dimer bond of (*Ge)₂(*GeBr)GeBr, on Ge(100)-(2×1), with one Br on each dimer atom", "sort": "an etchant's first reaction at a bond", "process": "chemical etching, by neutral molecules or atoms in a vacuum, with no ions, light or solvent", "equation": "the surface + H(g) → H (on its neighbour Ge52), with the surface's Ge44–Ge52 parted", "notation": "A star marks an atom that is bound to the rest of the solid, a dot a dangling bond, and (g) one molecule or atom in the gas.", "surface": "Ge(100)-(2×1), with one Br on each dimer atom. It was made from the H-ended face, with Br in place of each H.", "molecules": ["H, hydrogen atom"], "method": {"slab": "The slab was cut from the bulk crystal, with 7 atomic layers and an H-capped back. The lowest 2 layers and their H are held. For this record DFT relaxed all but the 32 held atoms of the slab's 80 (Ge₅₆H₁₆Br₈), in a periodic cell of 11.31 by 11.31 Å at 90° (1.28 nm²) that is 27.5 Å high. The cell's sides and the held atoms' places were set beforehand, with our DFT code, another plane-wave PAW code.", "dft": "Plane-wave PAW DFT in VASP 6.6.1, with a cutoff of 500 eV, a 2×2 mesh of k-points shifted from Γ by 0.5 and 0.5 of a step, Gaussian smearing of 0.01 eV and a dipole correction. Each gas is one molecule in a box, at the same cutoff. The PAW datasets are VASP's Br_GW, Ge_GW, Ge_d and H_GW, whose projectors are applied in real space on slabs. Of an element's two, the one with the d shell as valence is for its atoms in the bonds that the search named, those that leave, those bound to N, O or F before the step, and a gas's. Structures were converged on r²SCAN+rVV10's own forces, to 0.045 eV/Å unless a doubt says otherwise, by our optimiser, in which a learned potential only chooses the next point. Each energy is then a single point from a fresh start, with its total moment held at a whole number. Where a closed shell on a slab had orbitals that polarise easily, or a narrow gap, a start with opposed moments was tried too, and a triplet if that won, if the gap was narrow or, in r²SCAN+rVV10, if one atom had filled and empty levels close together. A molecule with a small gap was tried at other total moments. Other methods began from r²SCAN+rVV10's moments, and on a slab kept an open shell's total. The lowest state is given, and that search can miss a lower one. The values in HSE06-D3(BJ), rev-vdW-DF2 and RPBE are such single points on r²SCAN+rVV10's structures, and not those methods' own minima or saddles. RPBE has no dispersion term, so can put a state that dispersion binds, as it does a large adsorbed molecule, far too high. Short launches in RPBE start each run, seed its spins, and print the charges of r²SCAN+rVV10's orbitals, which they then hold still. Their energies and forces, of which VASP can warn, aren't used. HSE06's exact exchange is on VASP's coarser grid (PRECFOCK = Fast), which by an estimate puts about 1% of such cases off by 0.02 to 0.05 eV, or over 10% of a small value.", "search": "Paths were searched with the potential PET-MAD (PET-MAD-S 1.6, learned from r²SCAN without spin), with D3(BJ) added. From 2 choices of reacting atoms it relaxed 80 poses with the bonds half made, tried to climb from 6 of them to saddles, and drove the bonds from 26 other starts, and found 6 paths, repeats included. The choices were of these sorts: at the reacting atom; at its neighbour. 2 of the lowest paths were then tried in DFT. The record gives one that runs downhill from the gas if there is one, and otherwise the lowest, preferring those without side reactions. Each saddle has a negative curvature in DFT, and was followed down on both sides. A lower path, or another reaction altogether, may exist. Any barrier between the gas and the path's start wasn't searched for in DFT. Beside those counts, a second search from 25 new starts, with another learned potential, offered DFT one further path. The path that is given came from it. Paths that begin after some other reaction were refused.", "clusters": "A value “on a cluster” is the slab's in HSE06-D3(BJ), plus the named method's less HSE06-D3(BJ)'s on H16BrGe9, which is cut from each structure around the reacting atoms, with H on its 15 cut bonds. A gas is its own cluster. Those runs are PySCF's, all-electron and scalar-relativistic (X2C), with density fitting and no counterpoise correction. The functionals are in x2c-TZVPPall with added diffuse functions, and the VV10 and rVV10 terms are evaluated on densities that were converged without them. Whatever the cluster leaves out, such as most of a molecule's binding by dispersion, stays the hybrid's. As a test of the cut, the change from r²SCAN+rVV10 to HSE06-D3(BJ) in the reaction energy differs by 0.00 eV between cluster and slab, or 0% of that value. In six steps of deposition, ωB97M-V's values on a cluster lay a mean 0.07 eV (6%) from its values on the whole slab in our DFT code, mostly binding more, and 0.19 eV (25%) for one adsorption.", "zero_point_terms": "They are harmonic, from the vibrations of 6 atoms at and around the reacting bonds, with all the others held. DFT's are from central differences of 0.03 Å, which soften the turning of an X–H, so that a free H₂'s or HF's reads up to about 200i cm⁻¹. "}, "known_errors": ["For five abstractions of H from silanes and germane by H or Br atoms in the gas, whose measured activation energies are 0.03 to 0.22 eV, r²SCAN+rVV10 and HSE06-D3(BJ) gave no barrier, and CCSD(T) on r²SCAN+rVV10's paths was 67% too low, so all missed our mark. The highest step of one atom's removal didn't predict the measured activation energies of eight whole etches of Si and SiO₂, and missed our mark. Three of those, all by halogens or their atoms, had a stage for which no path to a stable product was found, and the other five were off by 0.8 eV on average (about 80%). These checks, and any counts of repeated searches, are from calculations in our DFT code, another code. The quickest 26 of 28 steps that were searched afresh in both codes had the same sort of outcome, though in one a search found only a part of the path. Their r²SCAN+rVV10 barriers and other energies differed by a mean 0.018 eV (under 2%), and by at most 0.05 eV but for two reaction energies (0.13 and 0.28 eV), whose searches probably found different products. The other 2 weren't compared.", "In a random 44 steps with a whole barrier, a harder search from another seed moved that by a mean 0.04 eV (3%), and lowered no highest saddle by over 0.05 eV, but in two it found only a barrier 0.3 or 0.5 eV (5 or 48%) higher. Of eight with a partial or stray path, it lowered one by 1.05 eV (75% of those barriers' mean). Of 11 with no barrier, it gave a saddle in one. ", "Energies are electronic ones, extrapolated to no smearing, with no zero-point, thermal or entropy terms and no spin–orbit coupling. They hold for this slab and coverage, and the slab's size wasn't varied for this case.", "Only this bond was searched, so the etchant may react more easily at another. "], "doubts": ["Semilocal DFT spreads an unpaired electron too widely, which usually lowers a radical's barriers, and can remove them.", "Some of these results are doubtful; see the notes after them."], "reacting_bonds": {"mechanism_searched": "A search for the cleavage of just this bond found no path from the whole etchant and surface. So this one asked only for the radical's binding to either of its atoms, and the equation tells what followed.", "how_the_search_began": "at its neighbour", "bonds_to_form": ["Ge52–H81"]}, "outcome": "One saddle was found on the path.", "values": [{"quantity": "barrier", "definition": "The energy of the saddle less that of the path's start.", "eV": {"r²SCAN+rVV10": 0.0, "HSE06-D3(BJ)": 0.03, "rev-vdW-DF2": 0.01, "RPBE": 0.1, "ωB97M-V on a cluster": 0.04}, "agreement": "The slab's 3 methods with dispersion span 0.03 eV.", "zero_point_term_to_add_eV": {"r²SCAN+rVV10": 0.0}}, {"quantity": "saddle's energy from the gas", "definition": "The energy of the saddle less that of the reactants apart. It's negative where the saddle lies below the gas's level.", "eV": {"r²SCAN+rVV10": -0.09, "HSE06-D3(BJ)": -0.01, "rev-vdW-DF2": -0.09, "RPBE": 0.16, "ωB97M-V on a cluster": 0.03}, "agreement": "The slab's 3 methods with dispersion agree on the sign, and span 0.08 eV. RPBE, without dispersion, has the opposite sign to r²SCAN+rVV10. ωB97M-V on a cluster has the opposite sign to r²SCAN+rVV10.", "zero_point_term_to_add_eV": {"r²SCAN+rVV10": 0.03}}, {"quantity": "reverse barrier", "definition": "The energy of the saddle less that of the path's end.", "eV": {"r²SCAN+rVV10": 0.84, "HSE06-D3(BJ)": 0.82, "rev-vdW-DF2": 1.04, "RPBE": 0.86, "ωB97M-V on a cluster": 0.98}, "agreement": "The slab's 3 methods with dispersion span 0.22 eV, or 26% of r²SCAN+rVV10's value.", "zero_point_term_to_add_eV": {"r²SCAN+rVV10": -0.16}}, {"quantity": "largest rise", "definition": "Each method's own largest rise from one state to a later one, between the reactants and the products, among the states that it calculated. In r²SCAN+rVV10 it's from the path's start to the saddle.", "eV": {"r²SCAN+rVV10": 0.0, "HSE06-D3(BJ)": 0.03, "rev-vdW-DF2": 0.01, "RPBE": 0.16, "ωB97M-V on a cluster": 0.04}, "agreement": "The slab's 3 methods with dispersion span 0.03 eV.", "zero_point_term_to_add_eV": {"r²SCAN+rVV10": 0.0}}, {"quantity": "adsorption energy", "definition": "The energy of the path's start less that of the reactants apart. It's negative where the gas binds, before it reacts. Only places near the reacting sites were searched.", "eV": {"r²SCAN+rVV10": -0.09, "HSE06-D3(BJ)": -0.04, "rev-vdW-DF2": -0.09, "RPBE": 0.06, "ωB97M-V on a cluster": -0.01}, "agreement": "The slab's 3 methods with dispersion agree on the sign, and span 0.05 eV. RPBE, without dispersion, has the opposite sign to r²SCAN+rVV10.", "zero_point_term_to_add_eV": {"r²SCAN+rVV10": 0.03}}, {"quantity": "reaction energy", "definition": "The energy of the path's end less that of the reactants apart. It's negative where the step releases energy. The product is the minimum in which this path ends, and may not be the lowest.", "eV": {"r²SCAN+rVV10": -0.93, "HSE06-D3(BJ)": -0.84, "rev-vdW-DF2": -1.13, "RPBE": -0.7, "ωB97M-V on a cluster": -0.95}, "agreement": "The slab's 3 methods with dispersion agree on the sign, and span 0.29 eV, or 31% of r²SCAN+rVV10's value. RPBE, without dispersion, has the same sign as r²SCAN+rVV10.", "zero_point_term_to_add_eV": {"r²SCAN+rVV10": 0.19}}], "rate_constants": {"about": "log₁₀ of rates in s⁻¹ over one saddle at one site, by harmonic transition-state theory. Each takes its method's energies, and r²SCAN+rVV10's quantum vibrations of the atoms that the zero-point terms cover, with those under 50 cm⁻¹ raised to that. The spread is that of the methods with dispersion. It isn't the whole error, since tunnelling, other paths, anharmonic motion and the other atoms' entropy are left out. None is given where a barrier is too low for the theory, or from a molecule that the method binds by under 3kT. They haven't been checked against measurements, and aren't rates of growth or etching.", "tables": [{"of": "From the gas over the saddle. It's for a free site and an ideal gas at 1 Torr, and holds while adsorbed molecules mostly desorb again. None is given where they would mostly fill the site.", "rates": [{"celsius": 25, "log10_per_second": {"r²SCAN+rVV10": null, "HSE06-D3(BJ)": 5.2, "rev-vdW-DF2": null, "RPBE": 2.3, "ωB97M-V on a cluster": 4.5}}, {"celsius": 250, "log10_per_second": {"r²SCAN+rVV10": null, "HSE06-D3(BJ)": 5.3, "rev-vdW-DF2": null, "RPBE": 3.7, "ωB97M-V on a cluster": 4.9}}, {"celsius": 600, "log10_per_second": {"r²SCAN+rVV10": null, "HSE06-D3(BJ)": 5.4, "rev-vdW-DF2": null, "RPBE": 4.4, "ωB97M-V on a cluster": 5.1}}]}, {"of": "Backwards from the path's end over the saddle.", "rates": [{"celsius": 25, "log10_per_second": {"r²SCAN+rVV10": 1.2, "HSE06-D3(BJ)": 1.6, "rev-vdW-DF2": -2.2, "RPBE": 1.0, "ωB97M-V on a cluster": -1.1}, "spread_in_decades": 3.8}, {"celsius": 250, "log10_per_second": {"r²SCAN+rVV10": 6.5, "HSE06-D3(BJ)": 6.7, "rev-vdW-DF2": 4.6, "RPBE": 6.4, "ωB97M-V on a cluster": 5.2}, "spread_in_decades": 2.1}, {"celsius": 600, "log10_per_second": {"r²SCAN+rVV10": 9.4, "HSE06-D3(BJ)": 9.6, "rev-vdW-DF2": 8.3, "RPBE": 9.4, "ωB97M-V on a cluster": 8.7}, "spread_in_decades": 1.3}]}]}, "notes": ["In the potential, 6 of the 6 paths that were found reached the product with no saddle."], "states": {"about": "All of these are r²SCAN+rVV10's, unless a key names another method. An atom's number is its place in the cell, and a bonded neighbour is any atom within about 1.3 times the sum of the covalent radii, which at a saddle can be a mere contact. Energies count from the surface before the step, with any arriving gas far away. An imaginary wavenumber is from DFT's curvature along a direction that the optimiser's model gave, so its size is roughly a lower limit. Stiff vibrations are the harmonic ones above 1300 cm⁻¹, of the atoms around the reacting bonds alone. An atom's moment is that within its Voronoi cell. A slab's gap and edges are those of the whole thin slab at its k-points, surface states and underside included, so they aren't the material's own. Those points omit Γ, so they can overstate even the slab's gap, and serve only to compare states. The dipole is the whole cell's, and is positive where its positive end is on top. Bader's charges are left out where their basins were doubtful, and on a slab with covalent bonds between like atoms, where their signs can mislead. Hirshfeld's are on another scale, and are usually several times smaller. ", "in_order": [{"state": "the surface before the step", "is": "a minimum", "bonded_neighbours_Å": {"Ge52": "Br76 2.30, Ge44 2.45, Ge45 2.45, Ge49 2.52"}, "hirshfeld_charges_e": {"Ge52": 0.09}, "gap_eV": {"r²SCAN+rVV10": 1.26, "HSE06-D3(BJ)": 1.64}, "band_edges_from_the_vacuum_eV": {"r²SCAN+rVV10": {"highest_filled": -6.04, "lowest_empty": -4.78}, "HSE06-D3(BJ)": {"highest_filled": -6.29, "lowest_empty": -4.66}}, "dipole_e_Å": -0.91}, {"state": "the arriving gas", "is": "an atom of H", "bonded_neighbours_Å": {"H81": "none"}, "hirshfeld_charges_e": {"H81": 0.0}, "moments_muB": {"molecule": 1.0, "H81": 1.0}}, {"state": "the path's start", "is": "a minimum", "energy_eV": -0.09, "lengths_Å": {"Ge52–H81": 4.41}, "bonded_neighbours_Å": {"Ge52": "Br76 2.30, Ge44 2.45, Ge45 2.45, Ge49 2.52", "H81": "none"}, "hirshfeld_charges_e": {"Ge52": 0.09, "H81": -0.03}, "moments_muB": {"cell": 1.0, "H81": 0.94}, "gap_eV": {"r²SCAN+rVV10": 1.26, "HSE06-D3(BJ)": 1.63}, "dipole_e_Å": -0.93}, {"state": "the saddle", "is": "a saddle", "energy_eV": -0.09, "lengths_Å": {"Ge52–H81": 3.8}, "bonded_neighbours_Å": {"Ge52": "Br76 2.30, Ge44 2.45, Ge45 2.45, Ge49 2.53", "H81": "none"}, "hirshfeld_charges_e": {"Ge52": 0.09, "H81": -0.04}, "moments_muB": {"cell": 1.0, "H81": 0.9}, "gap_eV": {"r²SCAN+rVV10": 1.26, "HSE06-D3(BJ)": 1.63}, "dipole_e_Å": -0.92}, {"state": "the path's end", "is": "a minimum", "energy_eV": -0.93, "lengths_Å": {"Ge52–H81": 1.54}, "stiff_vibrations_per_cm": [2056], "bonded_neighbours_Å": {"Ge52": "H81 1.54, Br76 2.31, Ge49 2.47, Ge45 2.48", "H81": "Ge52 1.54"}, "hirshfeld_charges_e": {"Ge52": 0.12, "H81": -0.07}, "moments_muB": {"cell": 1.0, "Ge44": 0.47}, "gap_eV": {"r²SCAN+rVV10": 0.42, "HSE06-D3(BJ)": 0.72}, "dipole_e_Å": -0.89, "other_bonds_since_the_reactants": "Ge44–Ge52 parted"}]}, "structures": {"about": "Positions in Å of the reacting groups and the atoms that hold them, with the vacuum along +z. The minima and saddles are r²SCAN+rVV10's. The slab is periodic in its plane, so two bonded atoms may be printed a cell apart.", "the path's start": "Ge44 7.01 1.48 14.03; Ge45 9.84 4.31 14.03; Ge49 6.18 5.13 15.29; Ge52 7.97 3.35 15.29; Br76 8.51 2.80 17.46; H81 8.46 5.60 19.06", "the saddle": "Ge44 7.00 1.48 14.03; Ge45 9.83 4.30 14.03; Ge49 6.17 5.13 15.29; Ge52 7.96 3.35 15.29; Br76 8.53 2.75 17.44; H81 8.41 5.61 18.31", "the path's end": "Ge44 7.08 1.49 14.05; Ge45 9.79 4.32 14.08; Ge49 6.06 5.26 15.31; Ge52 8.16 4.13 15.95; Br76 8.09 2.19 17.19; H81 8.67 5.16 16.98"}, "notes_on_the_results": {"doubts": ["By the path's end, Ge44–Ge52 parted too. The search didn't ask for that, and the energies include it.", "Another proposed path, which might be lower, came to nothing in DFT. It reacted in another way first.", "At the saddle none of the step's own bonds is clearly forming or breaking: each is either well beyond a bond's length or little changed by the unstable mode, in which H81 moves most. So it's either a very loose saddle or that of another motion on the way, such as a group's turning. Values that rest on it are this path's, and a better path may lie lower."]}, "run_times": ["search for the step's paths with the learned potential PET-MAD and D3(BJ), 2 runs (81 atoms): 1,016 to 1,740 s each on 16 vCPUs (AMD EPYC, Intel Xeon).", "starts for a second search with the learned potential PET-MAD and D3(BJ), 2 runs (81 atoms): 123 to 200 s each on 8 vCPUs (AMD EPYC).", "searches for saddles and their ends with a learned potential, and not DFT, 2 runs (81 atoms): 98 to 120 s each on one shared H100.", "search for the lowest product with the learned potential PET-MAD and D3(BJ) (81 atoms): 142 s on 16 vCPUs (AMD EPYC).", "single points on a second search's paths with the learned potential PET-MAD and D3(BJ) (81 atoms): 18 s on 4 vCPUs (AMD EPYC).", "single points of a molecule or a capped cluster in HSE06-D3(BJ), ωB97M-V, r²SCAN+rVV10, in a triple-zeta basis, in PySCF, 4 runs (25 to 26 atoms): 596 to 1,353 s each on 16 vCPUs (AMD EPYC, Intel Xeon).", "single points of a molecule or a capped cluster in HSE06-D3(BJ), ωB97M-V, r²SCAN+rVV10, in a triple-zeta basis, in PySCF (1 atoms): 7 s on 8 vCPUs (Intel Xeon).", "search for open lines to the bond with the learned potential PET-MAD and D3(BJ) (81 atoms): 258 s on 16 vCPUs (AMD EPYC).", "search for an intact product with the learned potential PET-MAD and D3(BJ) (81 atoms): 260 s on 16 vCPUs (AMD EPYC)."]}